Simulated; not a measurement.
{"fragment": "Pt(CH2CHCH2)", "formula": "PtC3H5", "face": "PtSi(011)", "about": "Part of a network of reactions for the thermal atomic layer deposition of PtSi on itself. The slab was cut from the crystal at rev-vdW-DF2's lattice (a = 5.657, b = 3.626, c = 5.967 Å), and is 8.2 Å thick, with its lowest 50% of atoms held and Si outermost. In rev-vdW-DF2 it had the lowest surface energy of 37 endings of 9 low-index faces that aren't polar, each in its smallest cell, at chemical potentials midway between those of the film's equilibria with its two neighbouring solids. In rev-vdW-DF2's tests of this slab with Cl, CO and an adatom, a finer k-mesh than the energies' moved an energy of adsorption by up to 0.02 eV (1.4%), and more held layers by 0.11 eV (9.7%), where the percentages are of those energies' mean size.", "method": "Plane-wave PAW DFT. rev-vdW-DF2 made the structures and vibrations, from starts that learned potentials proposed, and r²SCAN+rVV10, optB88-vdW and RPBE are single points on those structures. optB88-vdW is close kin to rev-vdW-DF2, so their agreement shows little, and RPBE has no dispersion, so it binds large fragments too weakly. A star marks what is adsorbed. Each fragment is alone in its cell on a clean face, where a film that grows is crowded and rough. Energies are electronic, with no zero-point energy unless they say so. The slab is Pt48Si48, with its lowest 48 atoms held, in a cell of 1.58 nm² by 25 Å, with a dipole correction. Its k-mesh is 2×2 shifted for structures and 2×2 shifted for energies, which are extrapolated from a Gaussian smearing of 0.2 eV. Each energy had a search for lower electronic states. rev-vdW-DF2's also tested for a magnet, and the other methods have spin only where it found one. Free molecules and solids were relaxed in rev-vdW-DF2 too, in cells and meshes of their own, and each method has one cutoff for them and the slab. Atoms count as bonded within 1.22 times the sum of their covalent radii plus 0.1 Å, and hollows of different stacking aren't told apart. Wavenumbers are with the slab held still, so by the reduced mass the stretch of a bond to one of its atoms is too low, by up to about half where that atom is much the lighter.", "search": "The learned potential PET-MAD relaxed 112 starts, which were made by docking it at random sites. It then tried 64 changes to the lowest. Another learned potential relaxed 144 more starts. DFT relaxed 4 of the proposed structures.", "known_errors": ["Against 9 binding energies of H, O and small molecules on Ru, Rh and Ir, derived from measurements, the mean absolute error was 0.33 eV (29% of the mean size) in rev-vdW-DF2, 0.49 (43%) in r²SCAN+rVV10, 0.33 (29%) in optB88-vdW and 0.29 (25%) in RPBE. In rev-vdW-DF2, all of them were too strong. RPBE's error is mostly that of NH₃ and two alkanes, which it binds too weakly or not at all. In rev-vdW-DF2, 7 differences between them of over 0.2 eV (0.61 on average) were 25% off, and 100% had the right sign. So rev-vdW-DF2 missed our pass mark (0.2 eV and 25%, with differences under 50% off and 85% right in sign). Trends between faces are barely tested. No measured case had a halogen, a precursor or a large ligand, or was on Mo or a compound.", "In all 26 whole reactions that were checked against tabulated enthalpies (of metal halides, carbonyls and RuO₄), all four methods put the way from the gaseous precursor to the film too far uphill, by a mean 1.6 to 1.9 eV a molecule (47% to 57% of the mean size). Their spread doesn't show this error, and how it's shared among the steps is unknown.", "A random 75 early fragments were searched again, about three times as hard and from another seed. In rev-vdW-DF2 that found a state over 0.1 eV lower (3% of a mean formation energy) in 6 of them, by at most 0.8 eV. The larger ones among them had had about 50 to 65 starts on PET-MAD, where later ones have 112."], "formation_energy_eV": {"reaction": "Pt(solid) + 3 CH4(g) → Pt(CH2CHCH2)* + 3.5 H2(g)", "rev-vdW-DF2": 1.88, "r²SCAN+rVV10": 1.94, "optB88-vdW": 1.89, "RPBE": 2.69, "range": "0.81 eV, 39% of their mean size (0.06 eV without RPBE)", "signs": "agree"}, "in_rev-vdW-DF2": {"bonded": "Pt to 4 Pt and 2 Si; C to 1 Si", "bonds_to_the_slab_Å": {"Pt1–Si(s)": [2.31, 2.53], "Pt1–Pt(s)": [2.77, 2.93, 3.02, 3.02], "C7–Si(s)": [1.94]}, "own_bonds_Å": {"Pt1–C2": 2.17, "C2–H3": 1.09, "C2–H4": 1.09, "Pt1–C5": 2.44, "C2–C5": 1.41, "C5–H6": 1.09, "C5–C7": 1.5, "C7–H8": 1.1, "C7–H9": 1.1}, "bader_charge_e": -1.05, "bader_charges_e": {"Pt1": -0.51, "C2": -0.08, "H3": 0.04, "H4": 0.05, "C5": -0.06, "H6": 0.04, "C7": -0.6, "H8": 0.04, "H9": 0.03}, "work_function_eV": {"clean": 5.07, "with_it": 4.66}, "d_band_centre_of_the_bonded_atoms_when_clean_eV": -3.4, "largest_move_of_a_slab_atom_Å": 0.18, "poses_and_their_eV_above_it_on_the_structures_mesh": [["Pt to 4 Pt and 2 Si; C to 1 Si", 0.0], ["Pt to 4 Pt and 2 Si; C to 1 Si", 0.06], ["Pt to 2 Pt and 2 Si; C to 1 Si", 0.06], ["Pt to 4 Pt and 2 Si; C to 1 Si (×2)", 0.23]], "structure_Å": "Pt1 0.00 0.00 0.64; C2 0.26 -0.99 2.55; H3 -0.12 -2.02 2.50; H4 -0.26 -0.33 3.24; C5 1.62 -0.76 2.29; H6 2.05 0.20 2.59; C7 2.61 -1.82 1.91; H8 3.59 -1.63 2.39; H9 2.26 -2.82 2.21; Si(s) -0.17 -0.09 -1.89; Pt(s) 0.72 -2.29 -1.19; Pt(s) 0.09 2.27 -1.22; Pt(s) 2.22 0.20 -1.01; Pt(s) -2.16 -1.33 -1.00; Si(s) -2.00 1.04 0.13; Si(s) 2.90 -1.93 -0.01"}, "run_times": ["a search for a fragment's poses with the learned potential PET-MAD (105 atoms): 722 s on 16 vCPUs (AMD EPYC).", "relaxations with a learned potential, and not DFT (105 atoms): 26 s on one shared H100.", "rev-vdW-DF2 relaxation of a slab, 5 runs (96 to 105 atoms): 43 to 670 s each on 16 vCPUs (AMD EPYC, Intel Xeon).", "rev-vdW-DF2 single point on a slab, with a search for lower electronic states, 4 runs (96 to 105 atoms): 25 to 358 s each on 16 vCPUs (AMD EPYC).", "r²SCAN+rVV10 single point on a slab, with a search for lower electronic states, 2 runs (96 to 105 atoms): 137 to 550 s each on 16 vCPUs (AMD EPYC, Intel Xeon).", "optB88-vdW single point on a slab, with a search for lower electronic states, 2 runs (96 to 105 atoms): 42 to 51 s each on 16 vCPUs (AMD EPYC).", "RPBE single point on a slab, with a search for lower electronic states, 2 runs (96 to 105 atoms): 25 to 37 s each on 16 vCPUs (AMD EPYC).", "rev-vdW-DF2 force constants of an adsorbate by finite differences in the DFT code, 2 runs (105 atoms): 469 to 780 s each on 16 vCPUs (AMD EPYC)."]}